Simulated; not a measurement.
{"formula": "Ba2MgB6O12", "space_group": "R-3", "property": "point defect", "of": {"defect": "Tb on Ba's site"}, "method": {"name": "r²SCAN supercell at one k-point, searched from several starting structures in PBEsol, relaxed in VASP, given its energies by single points in our DFT code, corrected for its size, and set against HSE06's band edges, with the 4f electrons of Tb held in the core, as many as Tb³⁺ has", "program": "VASP 6.6.1 for the supercells' structures, with our DFT code for their energies, our DFT code for the band edges and the permittivity, and pydefect 0.10.1 for the correction", "known_error": "This sort of defect wasn't checked systematically, but donors' levels deeper than 0.1 eV were 0.4 eV from measured ones on average, and anion vacancies' 0.6 eV; any level at which the 4f shell of Tb gains or loses an electron is missing, and so is any charge that needs one; formation energies were 0.5 eV off for Schottky and Frenkel pairs, nearly all in halides, and a like calculation of neutral oxygen vacancies was 0.8 eV off. All those tests but the oxygen vacancies' had VASP's energies for the supercells, and not our DFT code's. The cells weren't relaxed again in our DFT code, which would usually change the energies only slightly."}, "notes": ["Charges from +1 to −3 were calculated, in a supercell of 84 atoms whose images lie 9.9 Å apart. There, at one mean-value k-point, away from Γ, VASP relaxed 19 defect structures with PBEsol, and then, with r²SCAN, the best at each charge that the defect held. A relaxation stops, often at its first step in the second functional, once it is predicted to gain under 4 meV more in the first or 8 meV in the second, and that gain is counted. One that runs out of steps may have up to 50 meV left. The size correction (after Kumagai and Oba) uses a static permittivity of 6.5 to 7.8 by axis.", "The competing phases have Tb only as trivalent, so a real phase with another valence could raise the defect's least cost.", "The 4f electrons of Tb are held in the core, so any band edge, level or trapping that they would bring is left out.", "The remaining notes are on the crystal's structure and ground state.", "The gap in r²SCAN is typically 20 to 30% too narrow, by our tests."], "caution": "Some of these results are doubtful; see the notes after them.", "values": {"host_band_gap_eV": 7.19, "stable_charges": [1, -1, -3], "further_charges_may_be_stable": true, "transition_levels": [{"charges": "+1/-1", "above_valence_band_eV": 5.44, "below_conduction_band_eV": 1.75}, {"charges": "-1/-3", "above_valence_band_eV": 6.2, "below_conduction_band_eV": 0.99}], "formation_energy_with_fermi_level_at_valence_band_top_eV": {"+1": -2.36, "-1": 8.53, "-2": 15.27, "-3": 20.93}, "formation_energy_with_fermi_level_in_mid_gap_eV": 1.24, "growth_for_these_energies": {"favours_the_defect": "most", "chemical_potentials_from_elements_at_0_K_eV": {"Tb": -3.74, "Ba": -2.61}, "in_equilibrium_with": ["solid BaB₄O₇ from the Materials Project", "solid Mg₂B₂O₅ from the Materials Project", "solid B₆O from the Materials Project", "solid TbBO₃ (structure by analogy)"]}}, "structure": {"cell": {"a": 7.079, "c": 16.611}, "sites": [["Ba", "6c", 0, 0, 0.2114], ["Mg", "3a", 0, 0, 0], ["B", "18f", 0.0563, 0.2245, 0.5885], ["O", "18f", 0.005, 0.7674, 0.0794], ["O", "18f", 0.0534, 0.2153, 0.4113]], "relaxed_in": "r²SCAN", "starting_structure": "a measured one from the Crystallography Open Database"}, "ground_state": {"method": "r²SCAN", "program": "our DFT code", "energy_above_hull_meV_per_atom": 0, "magnetic_order": "none"}, "notes_on_the_results": {"notes": ["Aligned by the mean electrostatic potential, HSE06's valence-band top lies 0.86 eV below r²SCAN's, and its conduction-band bottom 0.26 eV above r²SCAN's, whose gap is 6.08 eV with the supercell's settings. Unless it is said below, a deep level stays put while those edges move, so its depth changes by that edge's shift.", "The formation energies and levels are from single points in our DFT code with r²SCAN, at the same k-point, on the structures that VASP relaxed: the perfect cell's and the defect's at charges of +1, 0, −1, −2 and −3. The elements' energies are our DFT code's too, as the chemical potentials are. The structures, the spins, the orbitals that decide which states count and the trapped electron's binding are VASP's. So are r²SCAN's own gap and band edges above, and the energy by which the perfect crystal traps a carrier, which therefore compares only roughly with the energies here. Our DFT code holds the 4f electrons of Tb in the core too, with an f projector that was set by agreement with VASP.", "The level (+1/−1) is where those two charges cross, but the charge 0 may be stable between them, since the search for a trapped electron found only one that has at most a quarter of its orbital on any one atom, and whose depth this method can't give. Such a carrier can still be a small polaron that one atom shares with its neighbours. By r²SCAN or r²SCAN+rVV10, with the self-interaction taken out, most that we examined had over two thirds of their orbital on seven atoms. The charge of −1 may not be stable at all, since the state at a charge of 0 may lie lower. The level (−1/−3) takes more than one electron at once (negative U), and there the charge −2 lies 0.54 eV higher.", "At a charge of +1, it has 9 O at 2.28 to 2.92 Å and 3 B at 3.18 to 3.28 Å, where Ba had 9 O at 2.75 to 2.89 Å and 3 B at 3.29 Å, and lies 0.3 Å off the site. At a charge of −1, it has 6 O at 2.15 to 2.71 Å and 2 B at 2.58 to 3.30 Å, where Ba had 9 O at 2.75 to 2.89 Å and 3 B at 3.29 Å (of which 1 B is now 3.68 Å away and 3 O are now 3.10 to 3.43 Å away), and lies 0.6 Å off the site, and 2 B atoms have moved 0.6 to 0.7 Å off their sites. At a charge of −3, it has 6 O at 2.16 to 2.82 Å and 2 B at 2.71 to 2.94 Å, where Ba had 9 O at 2.75 to 2.89 Å and 3 B at 3.29 Å (of which 1 B is now 3.65 Å away and 3 O are now 3.15 to 3.33 Å away), and lies 0.5 Å off the site, and 4 B atoms have moved 0.7 to 0.8 Å off their sites.", "These further numbers aren't settled. A state at a charge of 0 isn't counted, since a carrier might trap itself more deeply. If it is counted, then by r²SCAN's own states, at +1, 0, −1, −2 and −3, the metastable (+1/0) lies 1.16 eV below the conduction-band bottom. At a charge of 0 the search for a trapped electron found one that is bound by 1.93 eV, but only 21% of it lies on its leading atom. The distortion that traps the electron costs 2.96 eV, so that its light would peak at 2.30 eV.", "O₂ is taken as no richer than at 1000 K and 1 bar, and all else is at 0 K. With the Fermi level less than 2.36 eV above the valence-band top, or less than 0.22 eV below the conduction-band bottom, its energy is below zero, so it would form until it had pushed the Fermi level back.", "The size correction reaches 1.9 eV, so the energy at a charge of −3 is less sure. By this method, the last electron at a charge of −3 is bound hardly more deeply, if at all, than one that traps itself in the perfect crystal, which gains 1.02 eV with its self-interaction avoided. So it may belong or pass to the host, and that charge may not be stable. This Tb has its usual valence at a charge of +1, so at −1 and −3 the last electrons may be trapped on the host's atoms beside it. Only the nearest neighbours are listed, so longer bonds may be left out. HSE06 often makes so wide a gap too narrow, by a few tenths of an eV or, in the widest, by over 2 eV, so levels may lie further from one edge or both than is given, and one just inside the true gap may be missed. The edges' error also passes into the formation energies of charged states, and of those with a shallow or localised carrier."]}, "run_times": {"this_property": ["Our DFT code, r²SCAN single point (21 atoms, 50 k-points): 8 s on 4 vCPUs (AMD EPYC).", "Our DFT code, HSE06 single point with band energies (21 atoms, 3×3×3 k-mesh, bands at 2 k-points): 46 s on 16 vCPUs (AMD EPYC).", "Our DFT code, r²SCAN single point with band energies (21 atoms, 80 k-points, bands at 4 k-points): 15 s on 4 vCPUs (AMD EPYC).", "Our DFT code, r²SCAN DFPT Γ-point phonons, permittivity and Born charges with their ground state (21 atoms, 50 k-points, further k-points of its own for the field's response): 28 s on 16 vCPUs (AMD EPYC).", "pydefect, finite-size charge corrections, 26 runs: 2 to 4 s each on 4 vCPUs (AMD EPYC), summing to 62 s.", "Our DFT code, r²SCAN single point, 5 runs (84 atoms, 1 k-point): from 24 s (charged cell) to 37 s (spin-polarised, charged cell) on 16 vCPUs (Intel Xeon), summing to 2.4 min.", "Our DFT code, r²SCAN single point (84 atoms, 1 k-point): 45 s on 4 vCPUs (Intel Xeon).", "Its runs, timed or not, include those on the perfect crystal, and any on an element, but not those behind its hull of competing phases."]}}